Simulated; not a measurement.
{"formula": "Hf6In2Al", "space_group": "P-62m", "property": "relaxed structure and formation energy", "method": {"name": "r²SCAN", "program": "dft", "known_error": "On alloys and other crystals with few anions or none in our tests, it missed measured formation enthalpies by 0.05 eV per atom and volumes by 1.5% on average. Its competing phases and elements may have used any of our builds. Put on one zero, their energies agreed within 0.13 meV per atom in nine of ten, but about one magnetic run in fifty ended in another state."}, "notes": ["A learned potential took the relaxation's first steps, and DFT finished it. No distortion of lower symmetry was looked for, except any that an order of spins or orbitals brings, so the crystal may be unstable against one.", "The values with spin–orbit coupling rest on a further run, with no atom moved. All the others leave it out.", "The hull is built from a list of measured and predicted phases of these elements, in the same method. Most of those were relaxed by a learned potential and then loosely by DFT, which in a few left the potential's cell as it was.", "In our tests the cohesive energies of 22 transition metals missed by 0.4 eV per atom on average, and a compound carries its elements' errors in proportion.", "The states at the Fermi level are averaged over about 0.1 eV.", "A label such as Hf1 counts that element's sites, in the structure's order.", "The formation energy is relative to hcp Hf, tetragonal In and fcc Al.", "Our list of phases has no other structure of this formula, so none was compared."], "values": {"formation_energy_eV_per_atom": -0.218, "energy_above_hull_meV_per_atom": 50, "cohesive_energy_eV_per_atom": 5.39, "band_gap_eV": 0.0, "states_at_fermi_level_per_eV_per_atom": 0.57, "unenhanced_sommerfeld_coefficient_mJ_per_K2_per_mol_of_atoms": 1.35, "density_g_per_cm3": 11.4, "volume_Å3_per_atom": 21.48, "magnetic_order": "none", "formation_energy_with_spin_orbit_eV_per_atom": -0.222, "band_gap_with_spin_orbit_eV": 0.0, "states_at_fermi_level_with_spin_orbit_per_eV_per_atom": 0.59, "dimensions_of_bonding": 3, "is_polar": false, "nearest_neighbours_Å": {"Hf–Al": 2.76, "Hf–In": 2.99}, "neighbours": {"Hf1": "2 Al at 2.76 Å, 2 In at 2.99 Å and 8 Hf (4 at 3.21, 2 at 3.33 and 2 at 3.42 Å)", "Hf2": "4 In at 3.05 Å, 1 Al at 3.06 Å and 8 Hf (4 at 3.21, 2 at 3.33 and 2 at 3.42 Å)", "In": "9 Hf (3 at 2.99 and 6 at 3.05 Å) and 2 In at 3.42 Å", "Al": "9 Hf (6 at 2.76 and 3 at 3.06 Å)"}, "shortest_distances_of_other_pairs_Å": {"Al–Al": 3.42}, "lowest_mixture_of_other_formulas": [{"formula": "Hf2In", "space_group": "I4/mmm", "share_of_atoms": 0.444, "formation_energy_eV_per_atom": -0.22, "structure_is_by_analogy": true}, {"formula": "Hf3In", "space_group": "I4/mmm", "share_of_atoms": 0.296, "formation_energy_eV_per_atom": -0.185, "structure_is_by_analogy": true}, {"formula": "Hf4Al3", "space_group": "P6/mmm", "share_of_atoms": 0.259, "formation_energy_eV_per_atom": -0.446, "structure_is_from": "the Materials Project"}], "energy_above_that_mixture_meV_per_atom": 50}, "structure": {"cell": {"a": 8.082, "c": 3.418}, "sites": [["Hf", "3f", 0.2677, 0, 0], ["Hf", "3g", 0.6217, 0, 0.5], ["In", "2c", "1/3", "2/3", 0], ["Al", "1b", 0, 0, 0.5]], "relaxed_in": "r²SCAN", "before_relaxation": {"source": "a calculated one from the Alexandria database", "space_group": "P-62m", "cell": {"a": 8.159, "c": 3.389}, "sites": [["Hf", "3f", 0.2693, 0, 0], ["Hf", "3g", 0.6263, 0, 0.5], ["In", "2c", "1/3", "2/3", 0], ["Al", "1b", 0, 0, 0.5]]}}, "notes_on_the_results": {"notes": ["No lower state came from starting with parallel spins."]}, "run_times": {"relaxation_and_ground_state": ["The learned potential PET-MAD, first guess at the structure, which DFT may not use (9 atoms): 10 s on 4 vCPUs (AMD EPYC).", "r²SCAN single point, 5 runs (9 atoms): from 17 s (250 k-points, light settings) to 40 s (504 k-points) on 4 vCPUs (Intel Xeon), summing to 2.5 min.", "r²SCAN relaxation (9 atoms, 275 k-points, 6 steps): 48 s on 4 vCPUs (Intel Xeon).", "r²SCAN relaxation (9 atoms, 504 k-points, 5 steps): 21 s on 16 vCPUs (Intel Xeon).", "r²SCAN single point with band energies (9 atoms, 300 k-points, bands at 118 k-points): 21 s on 16 vCPUs (Intel Xeon).", "r²SCAN single point with density of states (9 atoms, 144 k-points, 1,152-point k-mesh for the density of states): 41 s on 4 vCPUs (Intel Xeon).", "r²SCAN+SOC single point with density of states (9 atoms, 144 k-points, 1,152-point k-mesh for the density of states): 61 s on 16 vCPUs (Intel Xeon).", "Together these used 44 vCPU-minutes."]}}